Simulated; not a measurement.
{"formula": "Ag2ZnSiSe4", "space_group": "I-4", "property": "point defect", "of": {"defect": "F on Se's site"}, "method": {"name": "HSE06 supercell at one k-point, with the atoms held where r²SCAN left them after a search in PBEsol, and corrected for its size", "program": "VASP 6.6.1, with our DFT code for the band gap and the permittivities, and pydefect 0.10.1 for the correction", "known_error": "Twenty donors' levels were 0.13 eV from measured ones on average, but the eight deeper than 0.1 eV were 0.3 off and the worst 1.2."}, "notes": ["Charges from +1 to −1 were calculated, in a supercell of 48 atoms whose images lie 10.9 Å apart. There, at one mean-value k-point, away from Γ, VASP relaxed eight defect structures with PBEsol, and then, with r²SCAN, the best at each charge that the defect held. A relaxation stops, often at its first step in the second functional, once it is predicted to gain under 4 meV more in the first or 8 meV in the second, and that gain is counted. One that runs out of steps may have up to 50 meV left. The size correction (after Kumagai and Oba) uses a static permittivity of 9.5 to 10.0 by axis.", "Only the nearest neighbours are listed, so longer bonds may be left out.", "A shallow level's depth isn't the hybrid's own, since the model takes its mass and permittivity from the study in r²SCAN.", "The remaining notes are on the crystal's structure and ground state.", "r²SCAN puts Cu's and Ag's filled d levels too high, so such a compound's gap is typically 0.6 to 1.1 eV too narrow, and can close."], "structure": {"cell": {"a": 5.981, "c": 10.79}, "sites": [["Ag", "2a", 0, 0, 0], ["Ag", "2c", 0, 0.5, 0.25], ["Zn", "2b", 0, 0, 0.5], ["Si", "2d", 0, 0.5, 0.75], ["Se", "8g", 0.2096, 0.2645, 0.6295]], "relaxed_in": "r²SCAN", "starting_structure": "a calculated one, made by putting other elements into a structure from the Materials Project or the Crystallography Open Database and relaxing it with the learned potential PET-OMat"}, "values": {"host_band_gap_eV": 1.97, "stable_charges": [1, 0], "transition_levels": [{"charges": "+1/0", "above_valence_band_eV": 1.95, "below_conduction_band_eV": 0.02, "kind": "shallow donor"}]}, "ground_state": {"method": "r²SCAN", "program": "our DFT code", "energy_above_hull_meV_per_atom": 6, "magnetic_order": "none"}, "notes_on_the_results": {"notes": ["VASP then ran HSE06 on three of the defect's structures and on the perfect cell, with the atoms held. Those are the states that were stable in r²SCAN or might become so, and the hybrid hasn't tested any other charge. The valence-band top is the perfect cell's highest level, moved by r²SCAN's step from its k-point to the true top, and the gap of 2.0 eV is HSE06's by our DFT code.", "As the Fermi level rises through the gap, the defect's charge goes from +1 to 0. (+1/0) is shallow: no deeper state of its electron was found, and a hydrogen-like model with a calculated band mass of 0.15 free-electron masses binds it by roughly 0.022 eV. No negative state was found to be stable in the gap (though the crossing (+1/−1) lies only 0.01 eV inside the conduction band).", "Counting from the valence-band top, the study from r²SCAN's energies, in the same gap, has (+1/−1) at 1.76 eV.", "At a charge of +1, it has 1 Si at 1.61 Å, where Se had 1 Si at 2.29 Å, 1 Zn at 2.45 Å and 2 Ag at 2.64 to 2.69 Å (of which 2 Ag are now 3.73 to 3.97 Å away and 1 Zn is now 3.35 Å away), and lies 0.8 Å off the site, and 2 Ag atoms have moved 0.7 to 0.8 Å away from the defect's site."]}, "run_times": {"this_property": ["Our DFT code, r²SCAN single point (8 atoms, 4×4×4 k-mesh): 10 s on 4 vCPUs (AMD EPYC).", "Our DFT code, HSE06 single point with band energies (8 atoms, 75 k-points, bands at 2 k-points): 57 s on 16 vCPUs (AMD EPYC).", "Our DFT code, r²SCAN single point with band energies (8 atoms, 5×5×5 k-mesh, bands at 4 k-points): 11 s on 4 vCPUs (AMD EPYC).", "Our DFT code, r²SCAN DFPT Γ-point phonons, permittivity and Born charges with their ground state (8 atoms, 128 k-points, further k-points of its own for the field's response): 70 s on 16 vCPUs (AMD EPYC).", "pydefect, finite-size charge corrections, 10 runs: 2 to 3 s each on 4 vCPUs, summing to 21 s.", "Its runs, timed or not, include those on the perfect crystal, and the semilocal search for the defect's structures."]}}